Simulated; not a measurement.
{"fragment": "CH3", "formula": "CH3", "covered_by": "CO*, 6 in the cell, or 5.9 a nm²", "face": "Ru(0001)", "about": "Part of a network of reactions for the thermal atomic layer deposition of Ru on itself. The slab was cut from the crystal at rev-vdW-DF2's lattice (a = 2.711, c = 4.276 Å), and is 6.4 Å thick, with its lowest 50% of atoms held. In rev-vdW-DF2's tests of this slab with Cl, CO and an adatom, a finer k-mesh than the energies' moved an energy of adsorption by up to 0.01 eV (0.5%), a wider cell (where the site was the same) by 0.01 eV (0.6%), and more held layers by 0.07 eV (3.3%), where the percentages are of those energies' mean size.", "method": "Plane-wave PAW DFT in our DFT code. rev-vdW-DF2 made the structures and vibrations, from starts that learned potentials proposed, and r²SCAN+rVV10, optB88-vdW and RPBE are single points on those structures. optB88-vdW is close kin to rev-vdW-DF2, so their agreement shows little. RPBE has no dispersion, so it binds large fragments too weakly, to the slab and to each other. A star marks what is adsorbed. Energies are electronic, with no zero-point energy unless they say so. PET-MAD ran with D3 dispersion. The slab is Ru64, with its lowest 32 atoms held, in a cell of 1.02 nm² by 22.5 Å, with a dipole correction. Its k-mesh is 2×2 shifted for structures and 3×3 shifted for energies, which are extrapolated from a Gaussian smearing of 0.2 eV. Each energy had a search for lower electronic states. rev-vdW-DF2's also tested for a magnet, and the other methods have spin only where it found one. In a bond or a structure the slab's atoms are marked (s) and the layer's (l), and z is from the slab's highest atom under the layer alone. Atoms count as bonded within 1.22 times the sum of their covalent radii plus 0.1 Å, and hollows of different stacking aren't told apart. Wavenumbers are with the slab held still, so by the reduced mass the stretch of a bond to one of its atoms is too low, by up to about half where that atom is much the lighter. The layer is held still too, so the stretch of a heavy atom's bond to one of its light atoms can be several times too low. The layer's copies are spectators, and whatever the equation names is added to them. Every structure has that same count, which stay whole on the slab but are arranged anew, and its energy is taken against the layer alone, as its own search arranged it, which needn't be the lowest way. What is added can squeeze the spectators into the rest of a small cell, which can cost more than on a wide face at this coverage. Only a metal atom that is added, bare or in a complex, may bond to spectators, and not if one of its ligands is their like. Any other bond to one counts as another species, and so as another step. Whether such a layer would form, or last at a process's temperature, isn't tested here.", "the_layer_alone_in_rev-vdW-DF2": {"copies_by_their_bonds": {"C to 1 Ru": 6}}, "known_errors": ["Against 9 binding energies of H, O and small molecules on Ru, Rh and Ir, derived from measurements, the mean absolute error was 0.33 eV (29% of the mean size) in rev-vdW-DF2, 0.49 (43%) in r²SCAN+rVV10, 0.33 (29%) in optB88-vdW and 0.29 (25%) in RPBE. In rev-vdW-DF2, all of them were too strong. RPBE's error is mostly that of NH₃ and two alkanes, which it binds too weakly or not at all. In rev-vdW-DF2, 7 differences between them of over 0.2 eV (0.61 on average) were 25% off, and 100% had the right sign. So rev-vdW-DF2 missed our pass mark (0.2 eV and 25%, with differences under 50% off and 85% right in sign). Trends between faces are barely tested. No measured case had a halogen, a precursor or a large ligand, or was on Mo or a compound.", "That check is of clean faces. Among spectators only two values were checked, water's binding among O on Ru and CO's barrier to burning among O on Rh (with 0.44 of a layer, against the measured 0.5), and the mean absolute error was 0.18 eV (20% of the mean size) in rev-vdW-DF2, 0.33 (37%) in r²SCAN+rVV10, 0.18 (21%) in optB88-vdW and 0.27 (30%) in RPBE. These are too few for a pass.", "A lower arrangement may exist. A fragment that is no step's reactant has seldom had such a start.", "Of 161 random states and tops on covered faces, a search twice as long from another seed found one lower by over 0.1 eV for 29 (18%), by 1.12 eV at most, and only a higher one for 25. It found one for 1 of the 2 that had none.", "In 14 random cases with no spin in the narrower cells, VASP's r²SCAN+rVV10 gave the saddles' heights over their two ends within 0.008 eV of this program's on average (1.0% of their mean size), and 0.04 eV at worst."], "search": "The learned potential PET-MAD relaxed 72 starts, and then 32 changes to the lowest. Some were set aside, as it bonded to a spectator (11 starts). Another learned potential relaxed the lowest again. DFT relaxed 5 of the proposed structures.", "reaction": "CH3(g) → CH3*", "its_energy_eV": {"covered": {"rev-vdW-DF2": -2.48, "r²SCAN+rVV10": -2.46, "optB88-vdW": -2.35, "RPBE": -1.67, "range": "0.81 eV, 36% of their mean size (0.13 eV without RPBE)", "signs": "agree"}, "clean": {"rev-vdW-DF2": -2.48, "r²SCAN+rVV10": -2.46, "optB88-vdW": -2.33, "RPBE": -1.78}}, "rise_from_the_clean_face_eV": {"rev-vdW-DF2": 0.0, "r²SCAN+rVV10": 0.01, "optB88-vdW": -0.02, "RPBE": 0.11, "range": "0.13 eV, of values near zero (0.03 eV without RPBE)", "signs": "too near zero to tell"}, "in_rev-vdW-DF2": {"bonded": "C to 3 Ru", "bonded_on_the_clean_face": "C to 3 Ru", "bonds_to_the_slab_Å": {"C1–Ru(s)": [2.29, 2.3, 2.31]}, "own_bonds_Å": {"C1–H2": 1.12, "C1–H3": 1.12, "C1–H4": 1.12}, "bader_charge_e": -0.24, "bader_charges_e": {"C1": -0.4, "H2": 0.05, "H3": 0.05, "H4": 0.06}, "work_function_eV": {"the_layer_alone": 6.17, "with_it": 5.96}, "wavenumbers_cm-1": "222 237 370 432 447 467 1169 1290 1297 2742 2785 2804", "to_the_nearest_spectators_Å": ["H4–C(l) 2.94", "H3–C(l) 2.98", "H2–C(l) 3.24"], "structure_Å": "C1 0.00 0.00 1.62; H2 0.00 -1.04 2.05; H3 -0.90 0.51 2.06; H4 0.89 0.51 2.07; Ru(s) 0.01 -1.50 -0.11; Ru(s) -1.32 0.78 -0.10; Ru(s) 1.33 0.78 -0.10; C(l) 3.77 1.01 1.84; C(l) -3.82 1.01 1.85; C(l) 1.58 -3.85 1.87"}, "run_times": ["a search for a fragment's layers with the learned potential PET-MAD (104 atoms): 2,716 s on 16 vCPUs (AMD EPYC).", "anneals by molecular dynamics, and relaxations with a learned potential, and not DFT (76 atoms): 101 s on one shared H100.", "relaxations with a learned potential, and not DFT, 2 runs (76 to 80 atoms): 2 s each on one shared H100.", "rev-vdW-DF2 relaxation of a slab in our DFT code, 9 runs (76 to 80 atoms): 64 to 244 s each on 16 vCPUs (AMD EPYC, Intel Xeon).", "rev-vdW-DF2 single point on a slab in our DFT code, with a search for lower electronic states, 3 runs (76 to 80 atoms): 46 to 239 s each on 16 vCPUs (AMD EPYC).", "a search for a fragment's poses with the learned potential PET-MAD (68 atoms): 67 s on 16 vCPUs (AMD EPYC).", "a search for a fragment's poses among spectators with the learned potential PET-MAD (80 atoms): 288 s on 16 vCPUs (Intel Xeon).", "r²SCAN+rVV10 single point on a slab in our DFT code, with a search for lower electronic states, 2 runs (76 to 80 atoms): 111 to 254 s each on 16 vCPUs (AMD EPYC, Intel Xeon).", "optB88-vdW single point on a slab in our DFT code, with a search for lower electronic states, 2 runs (76 to 80 atoms): 48 to 188 s each on 16 vCPUs (AMD EPYC, Intel Xeon).", "RPBE single point on a slab in our DFT code, with a search for lower electronic states, 2 runs (76 to 80 atoms): 41 to 56 s each on 16 vCPUs (AMD EPYC, Intel Xeon).", "rev-vdW-DF2 force constants of an adsorbate by finite differences in our DFT code (80 atoms): 400 s on 16 vCPUs (AMD EPYC)."]}